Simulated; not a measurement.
{"formula": "LaMg2Ir2", "space_group": "I4/mmm", "property": "electric field gradients and quadrupole couplings", "method": {"name": "r²SCAN", "program": "dft", "known_error": "These runs use's own PAW data, which differ from the ground state's."}, "notes": ["The gradients are for atoms at rest. Vzz is the tensor's principal value of largest size. A coupling is the size of eQVzz/h, for the isotope's tabulated quadrupole moment Q (Stone, IAEA, INDC(NDS)-0833, 2021).", "Spin–orbit coupling is left out, which can move the gradients at and beside Ir. In our tests it moved some heavy elements' by next to nothing, and Bi's in Bi₂Se₃ by over half."], "caution": "Some of these results are doubtful; see the notes after them.", "values": {"sites": {"La": {"Vzz_1e21_V_per_m2": 10.7, "asymmetry": 0.0, "isotope": "139La", "quadrupole_coupling_size_MHz": 53.3, "highest_NQR_line_MHz": 11.4}, "Mg": {"Vzz_1e21_V_per_m2": 0.24, "asymmetry": 0.0, "isotope": "25Mg", "quadrupole_coupling_size_MHz": 1.15, "highest_NQR_line_MHz": 0.346}, "Ir": {"Vzz_1e21_V_per_m2": -6.66, "asymmetry": 0.0, "Vzz_axis": "along c (towards a neighbouring Ir)", "isotope": "191Ir", "quadrupole_coupling_size_MHz": 131, "highest_NQR_line_MHz": 65.7}}}, "structure": {"cell": {"a": 4.203, "c": 11.716}, "sites": [["La", "2a", 0, 0, 0], ["Mg", "4d", 0, 0.5, 0.25], ["Ir", "4e", 0, 0, 0.3942]], "relaxed_in": "r²SCAN", "starting_structure": "a calculated one from the Alexandria database"}, "ground_state": {"method": "r²SCAN", "program": "dft", "energy_above_hull_meV_per_atom": 49, "magnetic_order": "none"}, "notes_on_the_results": {"notes": ["By Löwdin's projections in the DFT code, Ir's d orbitals hold 8.47 electrons, and dxy + dx²−y² − (dxz + dyz)/2 − dz² is +0.18, with z along the axis of Vzz. These counts move charge from anions to cations, so they compare only between sites with like neighbours, and to about 0.03 electron. A positive imbalance makes Vzz more positive, but uneven p orbitals, which aren't counted, often outweigh it.", "The gradient at Ir is less sure than the known error says.", "At La and Mg, a coarser mesh of k-points may change the gradient by up to a quarter, or by 0.04 × 10²¹ V/m² where it is small.", "The remaining notes are on the crystal's structure and ground state.", "Spin–orbit coupling takes the ground state's density of states at the Fermi level from 0.40 to 0.49 per eV per atom."]}, "run_times": {"this_property": ["r²SCAN single point with electric field gradients (5 atoms, 4,000 k-points): 33 s on 4 vCPUs (Intel Xeon).", "r²SCAN single point with electric field gradients on a coarser k-mesh as a check (5 atoms, 1,944 k-points): 27 s on 4 vCPUs (Intel Xeon).", "r²SCAN single point (5 atoms, 864 k-points): 12 s on 4 vCPUs (AMD EPYC).", "Together these used 4.8 vCPU-minutes."]}}